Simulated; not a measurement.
{"formula": "Ba6Sr3Mg", "space_group": "P2_1/m", "property": "Bader charges", "method": {"name": "r²SCAN, with Bader's analysis of the density", "program": "our DFT code", "known_error": "In our tests on over 100 crystals, our DFT code's and VASP's mean charges of an element differed by 0.01 e in the median, and by about 0.3 e at most, in perchlorates, where our DFT code's match a calculation with all the electrons."}, "notes": ["Sites are numbered by element in the order of the structure's list, and are given only where an element's atoms differ by 0.05 e or more.", "A Bader charge is not an oxidation state: in a salt it's usually smaller, and in an alloy it also counts how the atoms share the space.", "Our own script averages the atoms' charges, and gives any maximum of the density on a bond between two like atoms of a non-metal or metalloid to those atoms.", "Electrons between the atoms, as in an electride, count as an atom's unless the density has a maximum there."], "caution": "The crystal's structure or ground state is in some doubt; see the notes after the results.", "structure": {"cell": {"a": 11.563, "b": 6.929, "c": 15.751, "beta": 114.56}, "sites": [["Ba", "2e", 0.0307, 0.25, 0.4238], ["Ba", "2e", 0.134, 0.25, 0.7435], ["Ba", "2e", 0.2189, 0.25, 1.028], ["Ba", "2e", 0.442, 0.25, 0.6356], ["Ba", "2e", 0.6311, 0.25, 0.2234], ["Ba", "2e", 0.8503, 0.25, 0.842], ["Sr", "2e", 0.3137, 0.25, 0.3246], ["Sr", "2e", 0.5551, 0.25, 0.9449], ["Sr", "2e", 0.7256, 0.25, 0.5284], ["Mg", "2e", 0.9319, 0.25, 0.1314]], "relaxed_in": "r²SCAN", "starting_structure": "a calculated one from the Alexandria database"}, "values": {"mean_charges_e": {"Ba": 0.37, "Sr": -0.18, "Mg": -1.67}, "charges_of_unlike_sites_e": {"Ba1": 0.37, "Ba2": 0.39, "Ba3": 0.47, "Ba4": 0.39, "Ba5": 0.11, "Ba6": 0.47, "Sr1": 0.04, "Sr2": -0.05, "Sr3": -0.52}, "mean_basin_volumes_Å3": {"Ba": 53.3, "Sr": 60.5, "Mg": 72.9}}, "ground_state": {"method": "r²SCAN", "program": "our DFT code", "energy_above_hull_meV_per_atom": 18, "magnetic_order": "ferromagnetic", "kind_of_order_is_decided_in_this_method": false}, "notes_on_the_results": {"notes": ["The remaining notes are on the crystal's structure and ground state.", "The crystal's relaxation moved far from the starting structure.", "The magnetic order is undecided, since a rougher run with opposed spins, which are slight within the atomic spheres, ended near or below parallel spins and wasn't followed up. DFT often gives a metal weak moments that the real one lacks, so this one's may not be real."]}, "run_times": {"this_property": ["Our DFT code, r²SCAN single point with Bader charges (20 atoms, 96 k-points, spin-polarised): 18 min on 32 vCPUs (AMD EPYC)."]}}